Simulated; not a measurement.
{"reaction": "ZrH2 → ZrH + H", "what": "Loss of H from zirconium dihydride as a radical, in the gas", "about": "Each species is calculated as one uncharged molecule in vacuum, in its lowest form found, whatever its form in a real solid, liquid or vapour. Molecules are chosen to fill series, and some have never been made.", "series": ["Loss of H from MH2 as a radical, in the gas", "Loss of X from ZrX2 as a radical, in the gas", "Loss of H from ZrHₙ as a radical, in the gas"], "method": {"program": "The DFT code, in Gaussian basis sets, with all electrons and scalar relativity (X2C).", "structures": "Shapes, conformers and spins were searched with the learned potential OrbMol-v2. The lowest few of each spin were then relaxed in PBE0-D3(BJ), which also gave the harmonic vibrations. That used x2c-TZVPPall on C and H, and the energies' basis on other atoms.", "energies": "Single points on those structures, each with a search for lower electronic states, in x2c-TZVPPall (quadruple zeta from K on) with added diffuse functions, and with no counterpoise correction. Open shells are unrestricted, and so is a singlet where that lowers it. Each species has the spin that is lowest in ωB97M-V, which is the main method. ωB97M(2) is a double hybrid. Its second-order term can fail badly for a partly filled d shell, above all in the first row.", "CCSD(T)": "On restricted Hartree–Fock orbitals, in x2c-TZVPPall, plus MP2's change on going to x2c-QZVPPall with added diffuse functions. Hf to Hg instead have cc-pwCVTZ-PP and cc-pwCVQZ-PP, with core potentials. The valence is correlated, with any shells just under it, and the rest is frozen. It isn't extrapolated to a complete basis.", "thermal_terms": "An ideal gas at 1 bar, of rigid rotors with PBE0-D3(BJ)'s unscaled harmonic vibrations. The entropy of modes under about 100 cm⁻¹ is damped by Grimme's formula. Only one conformer counts, so entropies and free energies of floppy molecules are rough. All the methods share these terms, and the spin–orbit shift.", "charges_and_bond_orders": "Intrinsic charges and spin populations come from the DFT code's own form of intrinsic atomic orbitals, and bond orders are Wiberg–Mayer indices in similar orbitals.", "spin_orbit_coupling": "Its shift is that of self-consistent two-component PBE0, in a triple-zeta basis with spin–orbit core potentials on heavy atoms. A light degenerate radical has its first-order lowering instead, and a free F, Cl or Br atom has its hydride's shift plus that lowering (an atom's from the DFT code's built-in PBE atom)."}, "check_against_measurements": "This reaction counts as unchecked, as the check had too few cases like it. On 30 measured transition metals' bond enthalpies (nearly all to F, Cl or methyl, and none of them to Zr or Hf), ωB97M-V is off by a mean of 18 kJ/mol (4.8%), and passes the marks that were set beforehand.", "check_of_the_search": "Of 139 random reactions that were searched again, with 2.5 times the effort and other random starts, 0 of 263 species and 2 of 32 saddles came out over 4 kJ/mol lower. The largest fall in a barrier was 41 kJ/mol (13%). The reaction enthalpies moved by a mean of 0.1 kJ/mol (0.04%). That leaves out 1 whose repeat hadn't ended.", "doubts": ["ZrH has a degenerate ground state, whose spin–orbit lowering (about 6 kJ/mol to first order) is treated only roughly, and may be missed in part or wholly. Every method shares that error.", "Some of these results are doubtful; see the notes after them."], "products_less_reactants": {"enthalpy_at_298_K_kJ_per_mol": {"ωB97M-V": 301.6, "PBE0-D3(BJ)": 283.5, "r²SCAN-D4": 284.0, "ωB97M(2)": 299.8, "CCSD(T)": 304.7}, "agreement": "The 5 values agree on its sign. They span 21 kJ/mol, or 7% of ωB97M-V's.", "its_parts_kJ_per_mol": {"ωB97M-V electronic energy": 309.6, "spin–orbit shift": 0.0, "PBE0-D3(BJ) zero-point energy": -13.4, "heating to 298 K": 5.5}, "PBE0-D3(BJ)_entropy_at_298_K_J_per_mol_K": 94, "ωB97M-V_Gibbs_energy_at_1_bar_kJ_per_mol": {"298 K": 274, "500 K": 254, "700 K": 233}, "D3(BJ)_dispersion's_part_of_PBE0's_value_kJ_per_mol": 0.8}, "the_broken_bond_in_PBE0-D3(BJ)": {"ligand": "H", "distances_Å": {"Zr–H": 1.859}, "bond_order": 0.89, "relaxed_force_constant_N_per_m": 153, "ligand's_intrinsic_charge_e": -0.34, "ligand's_Bader_charge_e": -0.57, "electronic_energy_to_part_the_unrelaxed_fragments_kJ_per_mol": 291, "their_relaxation_afterwards_kJ_per_mol": {"the rest": 0, "the ligand": 0}}, "ceilings_on_the_rate": {"method": "A rough ceiling, as no path was searched: the equilibrium constant, times the rate at which the two products would rejoin if every collision of hard spheres 5 Å across did so, and at most kT/h. A barrier to rejoining, a change of spin or the need to line up makes the real rate lower, perhaps by powers of ten. It's the forward rate alone, in the high-pressure limit, so a small molecule at a reactor's pressure can be far slower, and a surface far faster. The rates aren't checked against measurements, and an error of 10 kJ/mol changes one 8-fold at 300 °C. The methods share their entropies, whose error can be tenfold too, and isn't in the spread.", "200 °C": {"log10_of_the_rate_per_s": {"ωB97M-V": -17.7, "PBE0-D3(BJ)": -15.7, "r²SCAN-D4": -15.8, "ωB97M(2)": -17.5, "CCSD(T)": -18.1}, "spread_across_methods_in_powers_of_ten": 2.3, "in_ωB97M-V": {"set_by": "the products' parting", "ΔH_kJ_per_mol": 304, "log10_of_the_prefactor_of_exp(−ΔH/RT)_per_s": 15.9}}, "300 °C": {"log10_of_the_rate_per_s": {"ωB97M-V": -11.9, "PBE0-D3(BJ)": -10.3, "r²SCAN-D4": -10.3, "ωB97M(2)": -11.7, "CCSD(T)": -12.2}, "spread_across_methods_in_powers_of_ten": 1.9, "in_ωB97M-V": {"set_by": "the products' parting", "ΔH_kJ_per_mol": 306, "log10_of_the_prefactor_of_exp(−ΔH/RT)_per_s": 16.0}}, "400 °C": {"log10_of_the_rate_per_s": {"ωB97M-V": -7.8, "PBE0-D3(BJ)": -6.4, "r²SCAN-D4": -6.4, "ωB97M(2)": -7.7, "CCSD(T)": -8.0}, "spread_across_methods_in_powers_of_ten": 1.6, "in_ωB97M-V": {"set_by": "the products' parting", "ΔH_kJ_per_mol": 307, "log10_of_the_prefactor_of_exp(−ΔH/RT)_per_s": 16.0}}}, "species": [{"species": "ZrH2", "name": "zirconium dihydride", "formula": "H2Zr", "spin": "triplet", "⟨S²⟩_in_ωB97M-V": 2.005, "spins_tried": ["singlet", "triplet"], "electronic_energies_of_other_low_spins_over_this_one_kJ_per_mol": {"broken-symmetry singlet (a mixture of spins, with ⟨S²⟩ = 0.84 in ωB97M-V)": {"ωB97M-V": 9.2, "PBE0-D3(BJ)": 15.0, "r²SCAN-D4": 14.9, "ωB97M(2)": 13.0}}, "starts_relaxed": {"by the learned potential": 18, "by DFT, until clearly higher": 6}, "in_PBE0-D3(BJ)": {"bonds_to_the_centre": [{"ligand": "H", "count": 2, "distances_Å": {"Zr–H": 1.859}, "bond_order": 0.89, "relaxed_force_constant_N_per_m": 153, "ligand's_intrinsic_charge_e": -0.34}], "angles_degrees": {"H–Zr–H": [119]}, "centre's_charge_e": {"intrinsic": 0.67, "Bader": 1.15}, "centre's_intrinsic_spin_population": 2.09, "dipole_moment_D": 2.51, "highest_filled_level_eV": -5.07, "orbital_gap_eV": 3.05, "zero_point_energy_kJ_per_mol": 22.9, "entropy_at_298_K_J_per_mol_K": 237, "strongest_harmonic_infrared_bands_[cm⁻¹,km/mol]": [[593, 67], [1608, 617], [1631, 203]], "atoms_Å": "Zr 0.000 0.000 0.000; H -1.739 -0.462 0.467; H 0.950 -1.128 -1.132"}}, {"species": "ZrH", "name": "zirconium monohydride", "formula": "HZr", "spin": "quartet", "⟨S²⟩_in_ωB97M-V": 3.755, "spins_tried": ["doublet", "quartet"], "electronic_energies_of_other_low_spins_over_this_one_kJ_per_mol": {"broken-symmetry doublet (a mixture of spins, with ⟨S²⟩ = 1.22 in ωB97M-V)": {"ωB97M-V": 7.2, "PBE0-D3(BJ)": 22.6, "r²SCAN-D4": 23.7, "ωB97M(2)": 12.0}}, "starts_relaxed": {"by the learned potential": 18, "by DFT, until clearly higher": 2}, "in_PBE0-D3(BJ)": {"bonds_to_the_centre": [{"ligand": "H", "count": 1, "distances_Å": {"Zr–H": 1.859}, "bond_order": 0.9, "relaxed_force_constant_N_per_m": 148, "ligand's_intrinsic_charge_e": -0.32}], "centre's_charge_e": {"intrinsic": 0.32, "Bader": 0.57}, "centre's_intrinsic_spin_population": 3.05, "dipole_moment_D": 2.62, "highest_filled_level_eV": -4.63, "orbital_gap_eV": 3.06, "zero_point_energy_kJ_per_mol": 9.5, "entropy_at_298_K_J_per_mol_K": 215, "strongest_harmonic_infrared_bands_[cm⁻¹,km/mol]": [[1589, 310]], "atoms_Å": "Zr 0.000 0.000 0.000; H -0.999 -1.544 -0.272"}}, {"species": "H", "name": "hydrogen atom", "formula": "H", "smiles": "[H]", "spin": "doublet", "⟨S²⟩_in_ωB97M-V": 0.75}], "notes_on_the_results": {"doubts": ["In ωB97M-V the broken-symmetry singlet (a mixture of spins, with ⟨S²⟩ = 0.84 in ωB97M-V) of ZrH2 is only 9 kJ/mol higher, which is too little to be sure of its spin.", "In ωB97M-V the broken-symmetry doublet (a mixture of spins, with ⟨S²⟩ = 1.22 in ωB97M-V) of ZrH is only 7 kJ/mol higher, which is too little to be sure of its spin."]}, "run_times": ["search over shapes, conformers and spins, with the learned potential OrbMol-v2, 2 runs (2 to 3 atoms): 11 to 13 s each on 4 vCPUs (AMD EPYC).", "PBE0-D3(BJ) relaxations and vibrations, in the DFT code, 3 runs (1 to 3 atoms): 4 to 348 s each on 4 vCPUs (AMD EPYC, Intel Xeon).", "single points in four functionals, with PBE0's charges and bond orders, in the DFT code, 5 runs (1 to 3 atoms): 7 to 107 s each on 4 vCPUs (AMD EPYC, Intel Xeon).", "PBE0 single points without and with spin–orbit coupling, in the DFT code, 3 runs (1 to 3 atoms): 3 to 26 s each on 4 vCPUs (AMD EPYC).", "CCSD(T) in a triple-zeta basis, and MP2 in a quadruple-zeta one, in the DFT code, 3 runs (1 to 3 atoms): 2 to 64 s each on 4 vCPUs (AMD EPYC).", "PBE0-D3(BJ) single points of the two unrelaxed fragments, in the DFT code (2 atoms): 12 s on 4 vCPUs (AMD EPYC)."]}